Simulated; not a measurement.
{"formula": "La3AgSnS7", "space_group": "P6_3", "property": "Mössbauer parameters", "of": {"nucleus": "119Sn"}, "method": {"name": "r²SCAN", "program": "dft", "known_error": "In our tests its isomer shifts missed 27 measured ones by 0.12 mm/s on average, and its splittings were typically a quarter off, and too large for tin(II)."}, "notes": ["The parameters are for atoms at rest. Velocities are for the γ ray of 23.87 keV. The splitting has the sign of eQVzz, for the excited level's tabulated quadrupole moment Q of −132 mb (Stone, IAEA, INDC(NDS)-0833, 2021).", "The isomer shift is against CaSnO₃ or SnO₂, from the density at the nucleus by a straight line that is fitted to the measured shifts of 27 sites. How well it ranks similar crystals hasn't been tested.", "Spin–orbit coupling is left out, which can move the gradients at and beside Sn. In our tests it moved some heavy elements' by next to nothing, and Bi's in Bi₂Se₃ by over half.", "The remaining notes are on the crystal's structure and ground state.", "r²SCAN puts Cu's and Ag's filled d levels too high, so such a compound's gap is typically 0.6 to 1.1 eV too narrow, and can close."], "values": {"sites": {"Sn": {"isomer_shift_mm_per_s": 1.33, "quadrupole_splitting_mm_per_s": 0.34, "Vzz_1e21_V_per_m2": -4.08, "asymmetry": 0, "Vzz_axis": "along c (towards a neighbouring S)"}}}, "structure": {"cell": {"a": 10.486, "c": 6.049}, "sites": [["Ag", "2a", 0, 0, 0], ["La", "6c", 0.1311, 0.359, 0.0654], ["Sn", "2b", "1/3", "2/3", 0.6435], ["S", "2b", "1/3", "2/3", 0.2541], ["S", "6c", 0.0953, 0.5788, 0.8108], ["S", "6c", 0.1003, 0.2664, 0.5392]], "relaxed_in": "r²SCAN", "starting_structure": "a calculated one from the Materials Project"}, "ground_state": {"method": "r²SCAN", "program": "dft", "energy_above_hull_meV_per_atom": 0, "magnetic_order": "none"}, "notes_on_the_results": {"notes": ["By Löwdin's projections, Sn's valence shell holds 1.15 s and 1.99 p electrons, of which the p orbital along the axis of Vzz holds 0.67 electrons, and the two across it 0.66 each on average. These counts move charge from anions to cations, so they compare only between sites with like neighbours, and to about 0.03 electron. In our tests an imbalance of under 0.2 electron followed the gradient poorly. In a few test crystals an s electron was worth about +3.6 mm/s of shift, and a p electron −0.4."]}, "run_times": {"this_property": ["r²SCAN single point with electric field gradients (24 atoms, 96 k-points): 15 s on 16 vCPUs (AMD EPYC).", "r²SCAN single point (24 atoms, 96 k-points): 22 s on 16 vCPUs (AMD EPYC).", "Together these used 9.9 vCPU-minutes."]}}